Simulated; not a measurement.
{"formula": "K2NaGaSb2", "space_group": "Ibam", "property": "Bader charges", "method": {"name": "r²SCAN+rVV10, with Bader's analysis of the density", "program": "our DFT code", "known_error": "In our tests on over 100 crystals, our DFT code's and VASP's mean charges of an element differed by 0.01 e in the median, and by about 0.3 e at most, in perchlorates, where our DFT code's match a calculation with all the electrons."}, "notes": ["A Bader charge is not an oxidation state: in a salt it's usually smaller, and in an alloy it also counts how the atoms share the space.", "Our own script averages the atoms' charges, and gives any maximum of the density on a bond between two like atoms of a non-metal or metalloid to those atoms.", "The values leave out spin–orbit coupling.", "The remaining notes are on the crystal's structure and ground state.", "Without spin–orbit coupling, a narrow gap in r²SCAN+rVV10 of a compound of Sb, Te, Hg or Tl can be too wide as well as too narrow.", "With spin–orbit coupling a gap in r²SCAN+rVV10 is usually too narrow, so it needn't be nearer the real one than the gap without."], "structure": {"cell": {"a": 7.013, "b": 15.556, "c": 7.021}, "sites": [["K", "8j", 0.2366, 0.1689, 0], ["Na", "4a", 0, 0, 0.25], ["Ga", "4b", 0.5, 0, 0.25], ["Sb", "8j", 0.2064, 0.4007, 0]], "relaxed_in": "r²SCAN+rVV10", "starting_structure": "a calculated one from the Open Quantum Materials Database"}, "values": {"mean_charges_e": {"K": 0.76, "Na": 0.78, "Ga": 0.29, "Sb": -1.29}, "mean_basin_volumes_Å3": {"K": 24.7, "Na": 10.4, "Ga": 20.4, "Sb": 55.7}}, "ground_state": {"method": "r²SCAN+rVV10", "program": "our DFT code", "energy_above_hull_meV_per_atom": 0, "magnetic_order": "none"}, "run_times": {"this_property": ["Our DFT code, r²SCAN+rVV10 single point with Bader charges (12 atoms, 120 k-points): 27 s on 4 vCPUs (AMD EPYC)."]}}